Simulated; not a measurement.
{"formula": "C10H13Br2N", "space_group": "Fdd2", "property": "orbital make-up of the electronic states", "method": {"name": "r²SCAN+rVV10, with Löwdin's projections of the states", "program": "our DFT code", "known_error": "In our tests on 61 crystals, our DFT code and VASP agreed within 0.05 eV on a centre and 1 point on a share nine times in ten, but another choice of orbitals often changes a share by 10 to 60% of itself, and typically moves a centre by 0.1 eV, or by 0.3 for an early metal's d and 0.7 for a metal's p."}, "notes": ["Our DFT code projects the states on free atoms' orbitals, made orthogonal by Löwdin's method, and our own script averages over energy, so counts and shares are approximate.", "A shell's centre is the mean energy of the middle 80% of its filled states, over all its element's atoms, and its marks are the means around their 10% and 90% points. Its count includes its share of the bonds, so a formally empty shell has one too.", "Energies are from the valence-band top, and states are counted down to −12 eV. A shell may have gaps between its marks, so its centre is a mean and needn't be a level. Weight in a distant band can pull a mark far out, and the centre too.", "The shares of the highest filled and the lowest empty state are means over any states that are degenerate with them. Those within 0.3 eV can differ, since a flatter band nearby can outweigh that state.", "The rest of the states lies in shells that aren't named, such as most elements' outer s, or in no orbital, as between the atoms.", "These states are calculated without spin–orbit coupling, which would split Br 4p.", "The remaining notes are on the crystal's structure and ground state.", "In a crystal of molecules, the gap in r²SCAN+rVV10 was typically 35 to 45% narrower than by G₀W₀ in our tests."], "caution": "Some of these results are doubtful; see the notes after them.", "structure": {"cell": {"a": 13.238, "b": 13.664, "c": 11.957}, "sites": [["C", "8a", 0, 0, 0], ["C", "8a", 0, 0, 0.2368], ["C", "16b", 0.0708, 0.0544, 0.0595], ["C", "16b", 0.0725, 0.0536, 0.1756], ["C", "16b", 0.0721, 0.2357, 0.6664], ["C", "16b", 0.0813, 0.0447, 0.4151], ["H", "8a", 0, 0, 0.9095], ["H", "16b", 0.0155, 0.2688, 0.7204], ["H", "16b", 0.0406, 0.2228, 0.5836], ["H", "16b", 0.0552, 0.0552, 0.5006], ["H", "16b", 0.0994, 0.1177, 0.3826], ["H", "16b", 0.1263, 0.0982, 0.0152], ["H", "16b", 0.13, 0.0959, 0.218], ["N", "8a", 0, 0, 0.3521], ["Br", "16b", 0.0959, 0.1037, 0.7278]], "relaxed_in": "r²SCAN+rVV10", "starting_structure": "a measured one from the Crystallography Open Database"}, "values": {"filled_shells": {"C 2p": {"electrons_per_atom": 2.9, "centre_eV": -5.68, "lower_mark_eV": -9.6, "upper_mark_eV": -2.1}, "H 1s": {"electrons_per_atom": 0.7, "centre_eV": -6.41, "lower_mark_eV": -10.8, "upper_mark_eV": -3.6}, "N 2p": {"electrons_per_atom": 3.5, "centre_eV": -5.42, "lower_mark_eV": -11.0, "upper_mark_eV": -0.2}, "Br 4p": {"electrons_per_atom": 5.1, "centre_eV": -2.84, "lower_mark_eV": -5.7, "upper_mark_eV": -2.0}}, "shares_within_0.3_eV_of_the_valence_band_top_percent": {"C 2p": 54, "N 2p": 38, "H 1s": 4, "Br 4p": 1, "the rest": 2}, "shares_within_0.3_eV_of_the_conduction_band_bottom_percent": {"C 2p": 67, "Br 4p": 12, "H 1s": 4, "N 2p": 1, "the rest": 17}, "shares_of_the_highest_filled_state_percent": {"C 2p": 54, "N 2p": 39, "H 1s": 4, "Br 4p": 1, "the rest": 2}, "shares_of_the_lowest_empty_state_percent": {"C 2p": 65, "Br 4p": 12, "H 1s": 5, "the rest": 18}}, "ground_state": {"method": "r²SCAN+rVV10", "program": "our DFT code", "energy_above_hull_meV_per_atom": 186, "magnetic_order": "none"}, "notes_on_the_results": {"notes": ["What a shell has below the lowest energy that is counted, as in the 2s bands of N, O and F, is left out, so its count can be short. That limit may run through a band here, so the marks and centres of H 1s and N 2p may depend on it.", "The remaining notes are on the crystal's structure and ground state.", "Its volume ends 7% smaller than in the measured structure from which it began. The calculation leaves out thermal and zero-point expansion."]}, "run_times": {"this_property": ["Our DFT code, r²SCAN+rVV10 single point with density of states (52 atoms, 4×4×4 k-mesh, 8×8×8 k-mesh for the density of states): 1.9 min on 16 vCPUs (AMD EPYC)."]}}